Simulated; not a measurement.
{"material": "Al0.75Sc0.25N with Zn on 6.25% of the cation sites and compensating vacancies on 2.08% of the N sites, stress-free", "series": ["Wurtzites with 3 Zn on cation sites and 1 anion vacancy, in a cell of 48 formula units, stress-free: the host changes", "Al0.75Sc0.25N with 3 X on cation sites and 1 anion vacancy, in a cell of 48 formula units, stress-free: the element X changes", "Al0.75Sc0.25N with 3n Zn on cation sites and n anion vacancies, in a cell of 48 formula units, stress-free: the number n changes"], "method": "Plane-wave PAW DFT in our DFT code, with static nuclei, in a neutral periodic cell of 48 formula units, Al33Sc12Zn3N47. Structures were searched with the learned potential PET-MAD, which also proposed the steps, and relaxed on r²SCAN+rVV10's forces at the k-point (¼, ¼, ¼). Values in r²SCAN, PBEsol and LDA are each relaxed again in that functional, on its own lattice, and HSE06's are single points on the r²SCAN+rVV10 structures. Energies, gaps and charges are taken on four k-points that include Γ, after a search for lower electronic states, which also tries spin in the main method, and in the others if the gap is narrow. A gap is between the last filled and the first empty level there, a defect's included. The smooth cutoff is centred at 570 eV, or 510 eV in HSE06. The cell's size and c/a are free, and it keeps its hexagonal shape. The cations are in one fixed quasi-random arrangement. Coordinations are Hoppe's effective ones, with their weighted bond lengths. The dopants' and vacancies' sites aren't searched again in the reversed state, so it can differ in energy. Uniform reversal is a climbing elastic band on which the columns of atoms along c are held in step. The atoms are otherwise free. A barrier is its top over the starting state. That top wasn't tested for a second unstable direction, so a lower way may lie beside it. The polarisation is half the charge that a reversal moves along c, by Berry phases. Those phases, and the images' and the reversed state's energies, are at (¼, ¼, ¼). The steepest slope is the field along c at which the band's own path would run downhill throughout. Nothing is relaxed in a field, so it only estimates the intrinsic coercive field. Real films switch by nuclei and moving walls, at lower fields. The free path holds no atoms, and its barrier depends on the cell's size. It was searched with PET-MAD, on which its way between the saddles rests. The other methods have only the saddle that is highest in the main one.", "known_errors": ["The checks against measurements give mean differences, for r²SCAN+rVV10 unless another method is named. Our marks were set beforehand. A value's is in brackets, and changes between compositions or stresses have to be within 50% of their size, with 80% going the right way.", "The polarisation, against the remanent one of AlScN, AlBN, AlYN, AlGdN, GaScN and ZnMgO films: 7% off on 15 values (mark 10%); the changes are 37% off; 6 of 6 go the right way. This met our marks.", "The steepest slope of a uniform reversal's energy against its polarisation, in stress-free cells, against alloy films' coercive fields: 4.0 times as large on 9 values (mark 50%). This missed our marks. In clamped AlScN it's 6 times. Films switch by nuclei and moving walls.", "That slope's relative changes, against those of coercive fields: the changes are 39% off; 12 of 14 go the right way. This met our marks.", "Barriers have no measured values. Other dopants weren't checked, nor the effects of vacancies.", "VASP's r²SCAN+rVV10 differs by 1% on 6 barriers (of 228 meV per formula unit on average).", "In undoped crystals, on 24 barriers (of 409 meV per formula unit on average), the differences from the RPA are 3% for r²SCAN+rVV10, 4% for r²SCAN, 8% for PBEsol, 4% for LDA and 2% for HSE06.", "The free path is searched twice, the second time harder, and the lower sound one is kept. ", "Our DFT code warns that the Berry phases' mesh is coarse, but 2×2×4 k-points changed 7 polarisations by 0.2% at most.", "Another quasi-random arrangement of the dopants changed 12 uniform barriers by 4% on average, and 19 meV per formula unit at most."], "starting_state": {"r²SCAN+rVV10": {"a_A": 3.235, "c_A": 5.033, "c_over_a": 1.556, "mean_u": 0.39, "least_and_most_buckling_of_a_column_A": [0.22, 0.69], "volume_per_cation_site_A3": 22.81, "by_element": {"Al": {"coordination": 3.9, "bond_A": 1.897, "bader_charge_e": 2.49}, "Sc": {"coordination": 4.0, "bond_A": 2.075, "bader_charge_e": 1.89}, "Zn": {"coordination": 3.3, "bond_A": 1.987, "bader_charge_e": 1.03}, "N": {"coordination": 3.8, "bond_A": 1.931, "bader_charge_e": -2.29}}}, "gap_eV": {"r²SCAN+rVV10": 2.03, "HSE06": 2.75}}, "uniform_reversal": {"by the layered hexagonal structure": {"motion": "Each buckled layer flattens, and buckles the other way.", "barrier_meV_per_formula_unit": {"r²SCAN+rVV10": 121.3, "r²SCAN": 130.8, "PBEsol": 90.8, "LDA": 85.3, "HSE06": 121.3}, "polarisation_uC_per_cm2": {"r²SCAN+rVV10": 114.0, "r²SCAN": 114.3, "PBEsol": 113.0, "LDA": 114.1}, "steepest_slope_as_a_field_there_and_back_MV_per_cm": {"r²SCAN+rVV10": [17.1, 16.3], "r²SCAN": [18.6, 17.8], "PBEsol": [13.4, 12.6], "LDA": [12.9, 12.2]}, "reversed_state's_energy_meV_per_formula_unit": {"r²SCAN+rVV10": 22.4, "r²SCAN": 22.3, "PBEsol": 19.7, "LDA": 19.7}, "r²SCAN+rVV10": {"anions'_mean_travel_against_the_cations_A": 1.103, "effective_charge_of_an_anion_over_that_travel_e": -3.01, "images": {"charge_switched_uC_per_cm2": [0.0, 7.1, 17.8, 33.5, 55.5, 84.2, 119.3, 155.1, 179.7, 198.0, 211.1, 220.8, 228.1], "energy_meV_per_formula_unit": [0.0, 8.7, 34.2, 68.5, 97.4, 107.7, 109.2, 120.7, 108.7, 81.2, 52.3, 30.6, 22.4], "largest_force_left_eV_per_A": 0.07}}, "top": {"r²SCAN+rVV10": {"a_A": 3.383, "c_A": 4.388, "c_over_a": 1.297, "mean_u": 0.5349, "least_and_most_buckling_of_a_column_A": [-0.19, 0.06], "volume_per_cation_site_A3": 21.75, "by_element": {"Al": {"coordination": 4.1, "bond_A": 1.936, "bader_charge_e": 2.5}, "Sc": {"coordination": 4.6, "bond_A": 2.099, "bader_charge_e": 1.88}, "Zn": {"coordination": 3.6, "bond_A": 2.02, "bader_charge_e": 1.06}, "N": {"coordination": 4.2, "bond_A": 1.972, "bader_charge_e": -2.31}}}, "gap_eV": {"r²SCAN+rVV10": 1.04, "HSE06": 1.64}}}}, "lowest_free_path_found": {"search": "PET-MAD relaxed 10 paths, towards 1 reversed state. The one that was kept, by its r²SCAN+rVV10 top, began as the route by the layered hexagonal structure, taken by single columns. It has 19 high summits in PET-MAD, of which r²SCAN+rVV10 refined 1.", "barrier_meV_per_formula_unit": {"r²SCAN+rVV10": 73.4, "r²SCAN": 72.9, "PBEsol": 67.0, "LDA": 67.6, "HSE06": 71.9}, "r²SCAN+rVV10": {"barrier_eV_per_cell": 3.52, "barrier_over_the_lowest_uniform_one": 0.61, "columns_at_the_top": {"under a fifth of the way": 3, "on their way": 2, "over four fifths of the way": 19}}, "top": {"r²SCAN+rVV10": {"a_A": 3.261, "c_A": 4.971, "c_over_a": 1.524, "mean_u": 0.5736, "least_and_most_buckling_of_a_column_A": [-0.65, 0.51], "volume_per_cation_site_A3": 22.89, "by_element": {"Al": {"coordination": 3.9, "bond_A": 1.895, "bader_charge_e": 2.49}, "Sc": {"coordination": 4.0, "bond_A": 2.081, "bader_charge_e": 1.89}, "Zn": {"coordination": 3.4, "bond_A": 1.99, "bader_charge_e": 1.05}, "N": {"coordination": 3.8, "bond_A": 1.931, "bader_charge_e": -2.3}}}, "gap_eV": {"r²SCAN+rVV10": 1.64, "HSE06": 2.35}}}, "changes": {"from": "AlN with Sc on 25% of the cation sites, stress-free", "the barrier to uniform reversal by the layered hexagonal structure, in meV per formula unit": {"r²SCAN+rVV10": 3.9, "r²SCAN": 4.0, "PBEsol": 5.4, "LDA": 5.5, "HSE06": 6.0, "methods_agree_on_the_sign": "yes"}, "the barrier on the lowest free path found, in meV per formula unit": {"r²SCAN+rVV10": -1.8, "r²SCAN": -0.3, "PBEsol": -4.4, "LDA": -5.8, "HSE06": -0.4, "methods_agree_on_the_sign": "too close to tell"}, "the polarisation that reverses by the layered hexagonal structure, in μC/cm²": {"r²SCAN+rVV10": -2.9, "r²SCAN": -3.0, "PBEsol": -2.6, "LDA": -2.5, "methods_agree_on_the_sign": "yes"}}, "r²SCAN+rVV10_structure_at_the_top_by_the_layered_hexagonal_structure": {"cell_A": [[10.15, 0.0, 0.0], [0.0, 11.72, 0.0], [0.0, 0.0, 8.776]], "fractional_positions": {"Al": "0.0002 0.0010 0.9587; 0.1587 0.2524 0.9628; 0.0028 0.1624 0.2150; 0.1676 0.4096 0.2097; 0.9953 0.0020 0.4662; 0.1566 0.2527 0.4620; 0.9960 0.1671 0.7104; 0.1521 0.4149 0.7146; 0.0256 0.5130 0.9729; 0.1593 0.9216 0.2217; 0.9969 0.5022 0.4476; 0.1582 0.7495 0.4576; 0.9957 0.6645 0.7182; 0.1590 0.9160 0.7047; 0.3273 0.1710 0.2136; 0.4966 0.4137 0.2098; 0.5050 0.2501 0.4580; 0.3311 0.4954 0.9562; 0.5035 0.7505 0.9544; 0.5009 0.9181 0.2198; 0.5053 0.7530 0.4704; 0.5053 0.9181 0.7066; 0.8374 0.2173 0.9647; 0.6686 0.1599 0.2217; 0.6733 0.9969 0.4596; 0.8352 0.2483 0.4580; 0.6726 0.1609 0.7058; 0.8364 0.7546 0.9546; 0.8413 0.9185 0.2202; 0.6687 0.5015 0.4678; 0.8399 0.7520 0.4696; 0.6762 0.6748 0.7067; 0.8371 0.9187 0.7059", "Sc": "0.1599 0.7544 0.9734; 0.3284 0.9990 0.9677; 0.5042 0.2473 0.9753; 0.3321 0.0001 0.4644; 0.3286 0.1723 0.7152; 0.5120 0.4151 0.7220; 0.3371 0.6653 0.2189; 0.3291 0.4912 0.4717; 0.3307 0.6709 0.7148; 0.6711 0.9889 0.9698; 0.8272 0.4133 0.2272; 0.6718 0.6736 0.2184", "Zn": "0.9968 0.6727 0.2074; 0.8377 0.4153 0.7151; 0.6440 0.5237 0.9562", "N": "0.9991 0.0044 0.2388; 0.1606 0.2482 0.2333; 0.9947 0.1675 0.4808; 0.1436 0.4122 0.4811; 0.9996 0.0041 0.7264; 0.1474 0.2553 0.7326; 0.0043 0.1618 0.9845; 0.1705 0.4140 0.9836; 0.0059 0.4945 0.2065; 0.1660 0.7607 0.2351; 0.9998 0.6586 0.4940; 0.1517 0.9135 0.4781; 0.0013 0.5005 0.7578; 0.1531 0.7573 0.7289; 0.9864 0.6659 0.9677; 0.1528 0.9250 0.9895; 0.3322 0.0046 0.2302; 0.5017 0.2456 0.2346; 0.3295 0.1829 0.4762; 0.5147 0.4100 0.4813; 0.3310 0.9901 0.7258; 0.5160 0.2383 0.7308; 0.3188 0.1762 0.9866; 0.4926 0.4210 0.9845; 0.3302 0.4832 0.2330; 0.5009 0.7622 0.2437; 0.3321 0.6739 0.4796; 0.5127 0.9168 0.4807; 0.3199 0.4891 0.7299; 0.5135 0.7573 0.7226; 0.3451 0.6595 0.9763; 0.4964 0.9054 0.9870; 0.6698 0.9969 0.2366; 0.8360 0.2386 0.2189; 0.6734 0.1655 0.4730; 0.8356 0.4143 0.4640; 0.6712 0.9992 0.7251; 0.8323 0.2415 0.7471; 0.6761 0.1607 0.9947; 0.6534 0.4952 0.2352; 0.8401 0.7633 0.2455; 0.6710 0.6666 0.4840; 0.8358 0.9198 0.4827; 0.6793 0.5147 0.7277; 0.8371 0.7568 0.7205; 0.6709 0.6879 0.9759; 0.8508 0.9121 0.9831"}}, "run_times": ["one route's r²SCAN+rVV10 relaxations and elastic bands in our DFT code, with starts and steps from PET-MAD (95 atoms): 780 s on 8 vCPUs (Intel Xeon).", "a search for paths with PET-MAD, and its r²SCAN+rVV10 saddles in our DFT code, 2 runs (95 atoms): 2,498 to 4,094 s each on 16 vCPUs (Intel Xeon).", "r²SCAN+rVV10 single points in our DFT code, with a search for lower electronic states and Bader charges (95 atoms): 1,133 s on 8 vCPUs (Intel Xeon).", "the phases, bands and saddle relaxed again in r²SCAN, in our DFT code, with steps from PET-MAD (95 atoms): 959 s on 8 vCPUs (Intel Xeon).", "r²SCAN single points in our DFT code, with a search for lower electronic states (95 atoms): 636 s on 8 vCPUs (Intel Xeon).", "the phases, bands and saddle relaxed again in PBEsol, in our DFT code, with steps from PET-MAD (95 atoms): 458 s on 8 vCPUs (AMD EPYC).", "PBEsol single points in our DFT code, with a search for lower electronic states (95 atoms): 156 s on 8 vCPUs (Intel Xeon).", "the phases, bands and saddle relaxed again in LDA, in our DFT code, with steps from PET-MAD (95 atoms): 956 s on 8 vCPUs (Intel Xeon).", "LDA single points in our DFT code, with a search for lower electronic states (95 atoms): 244 s on 8 vCPUs (Intel Xeon).", "HSE06 single points in our DFT code, with a search for lower electronic states (95 atoms): 94 s on one H100.", "r²SCAN+rVV10 single points in our DFT code, with a search for lower electronic states and Berry phases (95 atoms): 511 s on 8 vCPUs (Intel Xeon).", "r²SCAN single points in our DFT code, with a search for lower electronic states and Berry phases (95 atoms): 1,038 s on 8 vCPUs (Intel Xeon).", "PBEsol single points in our DFT code, with a search for lower electronic states and Berry phases (95 atoms): 119 s on 8 vCPUs (Intel Xeon).", "LDA single points in our DFT code, with a search for lower electronic states and Berry phases (95 atoms): 262 s on 8 vCPUs (Intel Xeon)."]}